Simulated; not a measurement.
{"formula": "Ba2Ti4O9F2", "space_group": "C2/m", "property": "point defect", "of": {"defect": "Al on Ti's site", "site": ["Ti", "4i", 0.1665, 0, 0.2333]}, "method": {"name": "HSE06 supercell at one k-point, with the atoms held where r²SCAN left them after a search in PBEsol, and corrected for its size", "program": "VASP 6.6.1, with our DFT code for the band gap and the permittivities, and pydefect 0.10.1 for the correction"}, "notes": ["Each charge's spin was chosen at a k-point that splits degenerate levels, and in PBEsol unless another came close there, so a higher one may be the true one. Only the nearest neighbours are listed, so longer bonds may be left out.", "In such a compound of Ti, HSE06's gap may be too wide as well as too narrow, and the levels' depths err with it.", "The remaining notes are on the crystal's structure and ground state.", "The gap in r²SCAN is typically 20 to 30% too narrow, by our tests."], "caution": "Some of these results are doubtful; see the notes after them.", "structure": {"cell": {"a": 14.779, "b": 3.906, "c": 10.372, "beta": 133.64}, "sites": [["Ba", "4i", 0.4267, 0, 0.1461], ["Ti", "4i", 0.1182, 0, 0.5467], ["Ti", "4i", 0.1665, 0, 0.2333], ["O", "2a", 0, 0, 0], ["O", "4i", 0.0618, 0, 0.6602], ["O", "4i", 0.1194, 0, 0.35], ["O", "4i", 0.3045, 0, 0.7565], ["O", "4i", 0.3536, 0, 0.4359], ["F", "4i", 0.2154, 0, 0.0759]], "relaxed_in": "r²SCAN", "starting_structure": "a guess, made by putting other elements into another crystal's structure, and relaxing or resizing it with learned potentials"}, "values": {"host_band_gap_eV": 4.11, "stable_charges": null, "transition_levels": [{"charges": "+1/0", "above_valence_band_eV": null, "below_conduction_band_eV": null}, {"charges": "0/-1", "above_valence_band_eV": 1.1, "below_conduction_band_eV": 3.01}]}, "ground_state": {"method": "r²SCAN", "program": "our DFT code", "energy_above_hull_meV_per_atom": 2, "magnetic_order": "none"}, "notes_on_the_results": {"notes": ["Charges from +1 to −1 were calculated, in a supercell of 85 atoms whose images lie 10.4 Å apart. There, at one mean-value k-point, away from Γ, VASP relaxed ten defect structures with PBEsol, and then, with r²SCAN, the best at each charge that the defect held. A relaxation stops, often at its first step in the second functional, once it is predicted to gain under 4 meV more in the first or 8 meV in the second, and that gain is counted. One that runs out of steps may have up to 50 meV left. The size correction (after Kumagai and Oba) uses a static permittivity of 23 to 61 by axis. Of two sites it is on the one that is lowest at a charge of −1, by 0.07 eV in PBEsol. Its other charges were started only there, and on another site its levels may differ.", "VASP then ran HSE06 on three of the defect's structures and on the perfect cell, with the atoms held. Those are the states that were stable in r²SCAN or might become so, and the hybrid hasn't tested any other charge. The valence-band top is the perfect cell's highest level, moved by r²SCAN's step from its k-point to the true top, and the gap of 4.1 eV is HSE06's by our DFT code.", "The study in r²SCAN has these doubts. At a charge of +1, but for the move of the valence-band top to HSE06's, holes are bound hardly more deeply than in the perfect crystal, if at all, and may lie on the host. So that charge isn't counted. Whether a charge more positive than 0 is stable isn't known, since that turns on an energy that this method can't give. The hybrid ran only on its structures, so a level beside a charge of +1 isn't settled here either.", "As the Fermi level rises through the gap, the defect's charge seems to go from +1 to 0, then −1. (+1/0) isn't settled, and came out 0.73 eV above the valence-band top and 3.38 eV below the conduction-band bottom. (0/−1) lies 1.10 eV above the valence-band top and 3.01 eV below the conduction-band bottom.", "Counting from the valence-band top, the study from r²SCAN's energies, in the same gap, has (+1/0) at 0.82 eV; (0/−1) at 1.13 eV. Not all of that study's levels are settled.", "At a charge of −1, it has 5 O at 1.85 to 1.95 Å and 1 F at 1.92 Å, where Ti had 5 O at 1.76 to 2.01 Å. At a charge of 0, with one unpaired electron and 74% of the atoms' spin on one O, it has 1 F at 1.88 Å and 5 O at 1.89 to 1.92 Å, where Ti had 5 O at 1.76 to 2.01 Å. At a charge of +1, with two unpaired electrons and 72% of the atoms' spin on two O, it has 1 F at 1.85 Å and 5 O at 1.87 to 1.97 Å, where Ti had 5 O at 1.76 to 2.01 Å.", "At a charge of −1, HSE06 leaves a force of 0.8 eV/Å, net of any in the perfect cell, on an atom, so that state might gain up to some tenths of an eV by relaxing."], "on_the_method": {"known_error": "Only two deep acceptors' levels were checked, which were 0.06 and 0.13 eV deeper than measured."}}, "run_times": {"this_property": ["Our DFT code, r²SCAN single point (17 atoms, 48 k-points): 12 s on 4 vCPUs (Intel Xeon).", "Our DFT code, HSE06 single point with band energies (17 atoms, 60 k-points, bands at 6 k-points): 3.1 min on 16 vCPUs (Intel Xeon).", "Our DFT code, r²SCAN single point with band energies (17 atoms, 81 k-points, bands at 4 k-points): 19 s on 4 vCPUs (AMD EPYC).", "Our DFT code, r²SCAN DFPT Γ-point phonons, permittivity and Born charges with their ground state (17 atoms, 48 k-points, further k-points of its own for the field's response): 38 s on 16 vCPUs (Intel Xeon).", "pydefect, finite-size charge corrections, 12 runs: 2 to 4 s each on 4 vCPUs, summing to 34 s.", "Its runs, timed or not, include those on the perfect crystal, and the semilocal search for the defect's structures."]}}